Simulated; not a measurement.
{"formula": "LuC2", "space_group": "I4/mmm", "property": "relaxed structure and ground state", "method": {"name": "r²SCANh", "program": "dft", "in_general": "The crystal is relaxed with density functional theory in a plane-wave PAW code, using r²SCANh, a hybrid of r²SCAN with a tenth of exact exchange, with spin. DFT starts from a learned potential's guess (PET-MAD or PET-OMat) where that lies near the starting structure, and from the starting structure too where the guess goes far. A few collinear magnetic orders are tried wherever a moment survives, and the relaxation keeps the starting symmetry unless such an order lowers it. All this is at 0 K, for perfectly ordered crystals, without zero-point energy, spin–orbit coupling, a Hubbard U or long-range dispersion forces. Here r²SCAN relaxes each crystal first and searches its magnetic orders. r²SCANh then relaxes it again on a coarser k-mesh, and its energy is corrected to the usual mesh by the change that r²SCAN shows between the two. That leaves an error of about 2 meV per atom in an insulator, and up to 20 in a metal. Where both functionals give a crystal no moments and a gap of over 0.15 eV, and r²SCAN shows that the coarser mesh displaces its structure, that is corrected in the same way."}, "notes": ["r²SCANh began from r²SCAN's result, and ran on a coarser k-mesh. Its energy is corrected to the usual mesh by the change that r²SCAN shows between the two, which in a metal leaves it uncertain by 5 to 20 meV per atom."], "values": {"volume_Å3_per_atom": 12.74, "density_g_per_cm3": 8.64, "formation_energy_eV_per_atom": -0.295, "band_gap_eV": 0.0, "magnetic_order": "none"}, "structure": {"cell": {"a": 3.565, "c": 6.017}, "sites": [["Lu", "2a", 0, 0, 0], ["C", "4e", 0, 0, 0.3925]], "relaxed_in": "r²SCANh", "starting_structure": "a calculated one from the Materials Project", "before_relaxation": {"space_group": "I4/mmm", "cell": {"a": 3.566, "c": 6.058}, "sites": [["Lu", "2a", 0, 0, 0], ["C", "4e", 0, 0, 0.3921]]}}, "notes_on_the_results": {"notes": ["Relaxed LuC₂: space group I4/mmm, 3 atoms in the primitive cell, 12.74 Å³ per atom, 8.64 g/cm³", "Neighbours: Lu has 10 C (2 at 2.36 and 8 at 2.60 Å) and 4 Lu at 3.56 Å. C has 1 C at 1.29 Å and 5 Lu (1 at 2.36 and 4 at 2.60 Å).", "Formation energy: −0.295 eV per atom, from hcp Lu (space group P6_3/mmc, ferromagnetic in the lowest state that our search found in r²SCANh, unlike the real metal) and graphite (space group P6_3/mmc).", "Magnetism: no moments. No lower state with moments came from a search in r²SCAN.", "r²SCAN had relaxed the crystal to 12.70 Å³ per atom.", "Band gap (r²SCANh): none, so it is a metal."]}, "run_times": {"this_calculation": ["r²SCAN single point, 6 runs (3 atoms): from 3 s (600 k-points) to 7 s (5,488 k-points) on 4 vCPUs (AMD EPYC), summing to 32 s.", "r²SCAN relaxation (3 atoms, 972 k-points, 5 steps): 8 s on 4 vCPUs (AMD EPYC).", "r²SCAN relaxation (3 atoms, 5,488 k-points, 6 steps): 9 s on 16 vCPUs (AMD EPYC).", "r²SCANh relaxation (3 atoms, 600 k-points, 4 steps): 2.0 min on 16 vCPUs (AMD EPYC).", "Together these used 37 vCPU-minutes."]}}